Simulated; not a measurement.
{"molecule": "HfCl2(OiPr)", "what": "The cross section and rate for the ionisation of dichloro(isopropoxo)hafnium by electrons, with its polarisability, in the gas", "formula": "C3H7Cl2HfO", "ligands": {"OiPr": "isopropoxo"}, "about": "Each species is calculated as one molecule in vacuum, in its lowest form found. Molecules are chosen to fill series, and some have never been made.", "series": ["The ions of MCl2(OiPr), in the gas", "The ions of HfCl2X, in the gas", "The ions of HfClₙ(OiPr), in the gas", "The ions of HfCl₃₋ₙ(OiPr)ₙ, in the gas"], "method": {"structure": "The lowest form found of the neutral, a doublet, from starts that the learned potential OrbMol-v2 proposed. It was relaxed in ωB97X-D3(BJ), in PySCF.", "cross_section": "The binary-encounter-Bethe (BEB) model of Kim and Rudd (Phys. Rev. A 50, 3954), a formula with no fitted constant, on the binding and kinetic energies of Hartree–Fock orbitals from PySCF 2.15.1. Those are in def2-TZVP. The level with the largest share (100%) of the orbital that ωB97X-D3(BJ)'s ion lacks is moved to ωB97M-V's vertical ionisation energy, as is any that lies above that, and the others keep Hartree–Fock's energies, which are often too deep. The rates depend strongly on those levels, so they're rougher than the peak. It's the total over all the ions that a collision gives, but leaves out excitation followed by autoionisation. Orbitals of like energies are listed together. Atoms beyond Ne have that basis uncontracted, and SBKJC core potentials, after Huo and Kim (Chem. Phys. Lett. 319, 576). Ionisation from those cores is left out.", "on_G₀W₀'s_levels": "The same sum, on ωB97X-D3(BJ)'s orbitals in that basis, with their binding energies from PySCF's G₀W₀ (density-fitted, by analytic continuation), and with no level moved. Each estimates a band of the photoelectron spectrum, without spin–orbit coupling, though beyond about 20 eV a real band often breaks up into satellites. Levels that DFT puts deeper than 40 eV only keep DFT's energies, and are marked so. A level's make-up is Löwdin's, in the free atoms' orbitals. Each spin has levels of its own, which only roughly stand for the ion's multiplets.", "dipole_and_polarisability": "ωB97M-V without its VV10 term, in PySCF, with all electrons in x2c-TZVPPall and diffuse functions. The polarisability is the electronic part alone, from the dipole in small static fields."}, "checks_against_measurements": ["On 1 measured peak cross section of a transition metal's compound, BEB on Hartree–Fock's levels is off by 0.30 Å² (2.0%), but that is too few to judge. BEB on G₀W₀'s levels is off by 9.7%.", "The rates, and the cross sections away from the peak, aren't checked.", "On 23 measured first photoelectron bands of transition metals' compounds (mostly closed shells), G₀W₀ is off by a mean of 0.25 eV (2.6%) and at most 0.7 eV, which passes the limit of 5% that was set beforehand. Their deeper levels aren't checked.", "On 16 measured polarisabilities (of hydrides, halides, three metallocenes and OsO4), ωB97M-V is off by a mean of 0.31 Å³ (3.6%), which passes the limit of 6% that was set beforehand, as do its trends. It had no case like this one, so this counts as unchecked."], "vertical_ionisation_energy_eV": {"ωB97M-V": 7.26, "PBE0-D3(BJ)": 7.29, "r²SCAN-D4": 7.34, "B2GP-PLYP-D3(BJ)": 7.22, "CCSD(T)": 7.24}, "Hartree–Fock_orbitals_[binding_eV,kinetic_eV,electrons]": [[8.3, 25.4, 1, "moved to the ionisation energy"], [12.3, 38.0, 3], [12.5, 39.6, 1], [12.6, 26.1, 2], [12.6, 32.7, 2], [12.7, 22.3, 4], [13.5, 27.7, 2], [14.1, 25.3, 2], [14.3, 33.7, 2], [14.6, 36.0, 2], [15.0, 27.4, 2], [15.1, 36.6, 2], [16.8, 37.5, 2], [17.3, 35.6, 2], [18.4, 36.3, 2], [22.1, 41.5, 2], [25.8, 35.2, 2], [28.5, 40.8, 2], [28.9, 16.1, 4], [36.1, 69.6, 2], [44.5, 44.5, 1], [45.9, 42.9, 4], [46.4, 43.2, 1], [82.2, 33.1, 2], [306.2, 436.0, 6], [559.6, 794.4, 2]], "BEB_cross_section_Å²": {"8 eV": 0.121, "10 eV": 0.452, "12 eV": 0.732, "15 eV": 2.43, "20 eV": 6.79, "30 eV": 12.9, "50 eV": 17.9, "70 eV": 19.1, "100 eV": 18.6, "200 eV": 14.8, "500 eV": 8.72, "1000 eV": 5.29}, "its_peak": {"eV": 75, "Å²": 19.1}, "BEB_rate_coefficient_for_Maxwellian_electrons_m³_per_s": {"kT = 2 eV": {"value": 6.1e-16, "with_the_methods'_highest_and_lowest_ionisation_energies": [5.9e-16, 6.3e-16]}, "kT = 3 eV": {"value": 4e-15, "with_the_methods'_highest_and_lowest_ionisation_energies": [4e-15, 4.1e-15]}, "kT = 5 eV": {"value": 2.5e-14, "with_the_methods'_highest_and_lowest_ionisation_energies": [2.5e-14, 2.5e-14]}, "kT = 10 eV": {"value": 1.3e-13, "with_the_methods'_highest_and_lowest_ionisation_energies": [1.3e-13, 1.3e-13]}}, "on_G₀W₀'s_levels": {"G₀W₀_levels_[binding_eV,kinetic_eV,electrons,make-up]": [[7.3, 25.1, 1, "64% Hf 5d, 33% Hf 6s"], [11.3, 45.6, 4, "42% O 2p, 21% Cl 3p"], [11.8, 28.2, 2, "80% Cl 3p"], [12.0, 23.0, 6, "88% Cl 3p"], [12.7, 28.3, 2, "62% Cl 3p"], [13.2, 26.0, 2, "76% Cl 3p"], [13.5, 34.9, 4, "40% C 2p, 29% H 1s"], [14.2, 36.5, 2, "45% C 2p, 26% H 1s"], [14.3, 27.9, 2, "59% C 2p, 36% H 1s"], [15.4, 35.9, 2, "54% C 2p, 24% O 2p"], [16.0, 34.9, 2, "57% C 2p"], [16.9, 36.8, 2, "46% C 2p, 27% O 2p"], [19.9, 43.0, 2, "26% C 2s, 26% H 1s"], [23.0, 36.1, 2, "48% C 2s, 32% H 1s"], [24.3, 16.1, 4, "88% Cl 3s"], [24.9, 42.8, 2, "49% C 2s, 20% H 1s"], [30.7, 69.6, 2, "60% O 2s"], [41.4, 43.4, 3, "99% Hf 5p", "DFT's"], [41.9, 42.9, 3, "95% Hf 5p", "DFT's"], [73.9, 33.6, 2, "98% Hf 5s", "DFT's"], [280.3, 435.5, 6, "99% C 1s", "DFT's"], [523.4, 793.8, 2, "100% O 1s", "DFT's"]], "BEB_cross_section_Å²": {"8 eV": 0.119, "10 eV": 0.452, "12 eV": 0.877, "15 eV": 3.48, "20 eV": 8.5, "30 eV": 15.3, "50 eV": 20.6, "70 eV": 21.7, "100 eV": 20.9, "200 eV": 16.5, "500 eV": 9.6, "1000 eV": 5.8}, "its_peak": {"eV": 72, "Å²": 21.7}, "BEB_rate_coefficient_for_Maxwellian_electrons_m³_per_s": {"kT = 2 eV": 7.4e-16, "kT = 3 eV": 5.1e-15, "kT = 5 eV": 3.1e-14, "kT = 10 eV": 1.6e-13}, "agreement": "Its first level, at 7.27 eV, is within 1% of ωB97M-V's vertical ionisation energy without its spin–orbit shift. Its peak is 13% above that on Hartree–Fock's levels, and its rate at kT = 3 eV is 26% above theirs."}, "in_ωB97M-V": {"dipole_moment_D": 3.48, "mean_polarisability_Å³": 17.3}, "atoms_in_ωB97X-D3(BJ)_Å": "Hf 0.000 0.000 0.000; Cl -1.687 1.588 -0.413; Cl 2.099 0.005 -1.062; C 0.090 -3.725 1.571; C -0.674 -2.499 2.054; C -2.182 -2.709 2.082; O -0.369 -1.396 1.212; H -0.237 -4.002 0.556; H 1.172 -3.523 1.547; H -0.089 -4.581 2.241; H -0.325 -2.229 3.067; H -2.445 -3.528 2.770; H -2.549 -2.968 1.076; H -2.695 -1.795 2.418", "run_times": ["ωB97X-D3(BJ) relaxations of a neutral species, with its vibrations, and its single points in four functionals and with spin–orbit coupling, and its ions at that structure, its Hartree–Fock orbitals and its dipole in small fields, in PySCF (14 atoms): 1,713 s on 8 vCPUs (Intel Xeon).", "ωB97X-D3(BJ) single points of a neutral and its cation, with the neutral's Hartree–Fock orbitals and G0W0 levels, in PySCF (14 atoms): 228 s on 8 vCPUs (AMD EPYC)."]}